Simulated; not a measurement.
{"formula": "NaYO2", "space_group": "C2/c", "property": "lattice thermal conductivity", "of": {"temperature_K": 600}, "method": {"name": "the phonons' Boltzmann equation with three-phonon, four-phonon and isotope scattering, and wave-like tunnelling between branches, on forces from r²SCAN", "program": "The DFT code, phono3py 4.13 and FourPhonon 1.3, with our own scripts for the force constants", "known_error": "In our test of r²SCAN near 300 K on 7 crystals with such strongly damped phonons, it was typically a factor of 1.4 from the measured value, and mostly too low."}, "notes": ["The conductivity is a mean over directions, for the perfect lattice as it is at 0 K, whether or not that survives to this temperature.", "The force constants were fitted to the forces in 86 randomly displaced supercells, with Born charges found by perturbation theory with r²SCAN.", "The strongest bonds set the cubic forces' share, which says little of a loosely held atom.", "The carriers' medians are weighted by the heat that each mode carries, and that of the free path needn't be the product of the other two. These medians follow whichever modes still carry the heat, so more scattering can raise them.", "Branches are counted from the lowest at each wavevector.", "The phonons' mesh has 378 wavevectors, and a listed mode's share of the heat is that of all its equivalent wavevectors together. The modes nearest Γ also stand for the longer waves that the mesh misses, so their shares, and those of the lowest frequencies, depend on the mesh. The four-phonon rates are sampled at random, so the lifetime and share of a mode that is scattered mostly that way can be far off.", "Tunnelling between branches is in the conductivity, and is left out of the shares of the heat and of the medians.", "An element's sites are numbered in the order in which the structure lists them.", "Wavevectors q are in the reciprocal axes of the conventional cell.", "The remaining notes are on the crystal's structure and ground state.", "The gap in r²SCAN is typically 20 to 30% too narrow, by our tests."], "caution": "Some of these results are doubtful; see the notes after them.", "structure": {"cell": {"a": 6.62, "b": 13.194, "c": 5.931, "beta": 122.95}, "sites": [["Na", "4e", 0, 0.0557, 0.25], ["Na", "4e", 0, 0.8196, 0.25], ["Y", "4e", 0, 0.3068, 0.25], ["Y", "4e", 0, 0.5673, 0.25], ["O", "8f", 0.2072, 0.4366, 0.2082], ["O", "8f", 0.2294, 0.3119, 0.7096]], "relaxed_in": "r²SCAN", "starting_structure": "a measured one from the Crystallography Open Database"}, "values": {"conductivity_W_per_m_K": 2.7, "conductivity_by_axis_W_per_m_K": {"a": 2.7, "b": 2.7, "c": 3.1}, "principal_conductivities_W_per_m_K": [2.4, 2.7, 3.1], "isotopically_pure_conductivity_W_per_m_K": 2.7, "conductivity_in_100_nm_grains_W_per_m_K": 2.3, "conductivity_by_axis_within_one_100_nm_grain_W_per_m_K": {"a": 2.2, "b": 2.3, "c": 2.5}, "frequency_below_which_heat_is_carried_in_100_nm_grains_cm-1": {"50%": 79, "90%": 263}, "percent_of_heat_by_the_lowest_three_branches_in_100_nm_grains": 65, "lattice_thermal_diffusivity_mm2_per_s": 0.94, "isochoric_heat_capacity_MJ_per_m3_K": 2.91, "heat_carriers": {"median_free_path_nm": 16, "median_speed_km_per_s": 3.6, "median_lifetime_ps": 4.3, "percent_of_heat_capacity_that_carries_half_the_heat": 0.48}, "frequency_below_which_heat_is_carried_cm-1": {"50%": 67, "90%": 241}, "percent_of_heat_by_frequency_cm-1": {"0 to 50": 28, "50 to 100": 43, "100 to 150": 9, "150 to 200": 6, "200 to 250": 5, "250 to 300": 3, "300 to 350": 2, "over 350": 4}, "percent_of_heat_by_branch": {"1": 19, "2": 31, "3": 21, "4": 1, "5": 1, "6": 1, "7 to 48": 24}, "modes_that_carry_the_most_heat": [{"branch": 3, "at": "q = (1/7, 0, −1/9)", "equivalent_wavevectors": 2, "frequency_cm-1": 53, "speed_km_per_s": 6.8, "lifetime_ps": 14, "percent_of_heat": 5.4}, {"branch": 2, "at": "q = (0, 0, 1/9)", "equivalent_wavevectors": 2, "frequency_cm-1": 29, "speed_km_per_s": 3.9, "lifetime_ps": 44, "percent_of_heat": 5.3}, {"branch": 2, "at": "q = (1/7, 1/3, −1/9)", "equivalent_wavevectors": 4, "frequency_cm-1": 47, "speed_km_per_s": 3.9, "lifetime_ps": 19, "percent_of_heat": 4.6}, {"branch": 3, "at": "q = (0, 1/3, 1/9)", "equivalent_wavevectors": 4, "frequency_cm-1": 75, "speed_km_per_s": 6.7, "lifetime_ps": 5.9, "percent_of_heat": 4.1}, {"branch": 2, "at": "q = (1/7, 1/3, 0)", "equivalent_wavevectors": 4, "frequency_cm-1": 47, "speed_km_per_s": 3.8, "lifetime_ps": 15, "percent_of_heat": 3.3}, {"branch": 3, "at": "q = (1/7, 0, 0)", "equivalent_wavevectors": 2, "frequency_cm-1": 54, "speed_km_per_s": 6.2, "lifetime_ps": 7.9, "percent_of_heat": 2.6}, {"branch": 3, "at": "q = (0, 1/3, 0)", "equivalent_wavevectors": 2, "frequency_cm-1": 61, "speed_km_per_s": 7.1, "lifetime_ps": 4.5, "percent_of_heat": 2.3}, {"branch": 1, "at": "q = (1/7, 0, −1/9)", "equivalent_wavevectors": 2, "frequency_cm-1": 29, "speed_km_per_s": 4.0, "lifetime_ps": 14, "percent_of_heat": 1.9}], "heat_capacity_weighted_anharmonic_linewidth_percent_of_frequency": 5.8, "that_linewidth_without_four_phonon_scattering_percent": 3.3, "cubic_forces_at_classical_thermal_displacements_percent_of_harmonic": 21, "four_phonon_percent_of_heat_carrying_phonons_scattering": 26, "tunnelling_percent_of_conductivity": 24}, "ground_state": {"method": "r²SCAN", "program": "dft", "energy_above_hull_meV_per_atom": 0, "magnetic_order": "none"}, "notes_on_the_results": {"notes": ["The direction of the lowest principal value lies 9° from the normal to b and c.", "The conductivity would be 44% higher without four-phonon scattering, and unchanged in the relaxation-time approximation.", "Our own correction for the longest sound waves, which phono3py's mesh samples poorly, gives 13% of the conductivity.", "The grains' walls are taken to scatter every phonon. The conductivity in grains includes 0.67 W/(m K) of tunnelling, which was calculated again with the walls' scattering added to the modes' widths. The values by axis within one grain include tunnelling.", "Tunnelling isn't calculated again for the mean values without four-phonon scattering and with one isotope of each element, but is held at 0.67 W/(m K).", "By the fitted force constants, the lowest optical mode at Γ is 98 cm⁻¹, moving the atoms mostly along c, with 87% of its kinetic energy on Na (85% on Na1); and the lowest mode of the waves that double the cell, at q = (1/2, 1/2, 0), is 73 cm⁻¹, with 68% of its kinetic energy on Y (40% on Y2 and 29% on Y1), 18% on O (11% on O1) and 14% on Na (13% on Na2). A mode can be low because its atoms are heavy, so these shares needn't show which atom is held most loosely.", "At 600 K its phonons are strongly damped. Heat then also shifts their frequencies, which is left out, and can change the value by a third or more.", "A separate calculation of its harmonic spectrum, by frozen waves, found no imaginary mode at its own wavevectors."]}, "run_times": {"this_property": ["Drawing of randomly displaced supercells: 2 s on 4 vCPUs (AMD EPYC).", "r²SCAN single point, 60 runs: from 6 s (80 atoms, 4 k-points) to 20 s (48 atoms, 18 k-points) on 16 vCPUs (AMD EPYC), summing to 9.5 min.", "r²SCAN single point, 30 runs: from 13 s (48 atoms, 4 k-points) to 22 s (48 atoms, 2×2×2 k-mesh) on 4 vCPUs (AMD EPYC), summing to 8.4 min.", "r²SCAN DFPT permittivity and Born charges with their ground state (16 atoms, 45 k-points, further k-points of its own for the field's response): 10 s on 16 vCPUs (AMD EPYC).", "phono3py and FourPhonon, phonon Boltzmann transport with three-phonon scattering and randomly sampled four-phonon processes, after a fit of force constants to given forces (16 atoms, 378 three-phonon q-points): 5.5 min on 16 vCPUs (AMD EPYC).", "Together these used 4.6 vCPU-hours."]}}